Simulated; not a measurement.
{"property": "hyperfine couplings of a paramagnetic defect, as ESR and ENDOR would see them", "host": "monoclinic HfO₂", "formula": "HfO2", "defect": "an interstitial B", "symbol": "B_i", "charge": 0, "spin_S": "1/2", "method": "Every coupling is calculated by DFT, and not measured, in the plane-wave PAW program VASP 6.6.1 (a patched build), with the tensors as in Szász, Hornos, Marsman and Gali (Phys. Rev. B 88, 075202). Each is under its method's name: the screened hybrid HSE06; DD-PBE0, an unscreened hybrid with a share of 1/ε∞ = 0.22 of exact exchange (with ε∞ from r²SCAN in our DFT code); the meta-GGA r²SCAN; or the GGA PBEsol. With less exact exchange a trapped carrier tends to spread further. The cell has 144 sites, on r²SCAN's lattice from our DFT code, with the Γ point alone, a cutoff of 400 eV and the PAW files B, Hf_sv and O. The starting structure and the spin came from an earlier search over sites, shapes and spins, in r²SCAN and HSE06 in our DFT code. HSE06 relaxed it at that spin, aiming at forces under 0.05 eV/Å. Each method was then made self-consistent at that one structure and spin, from HSE06's orbitals. The contact term includes VASP's perturbative term for the core's polarisation at B and O, which VASP finds with a GGA's potential in every method. It leaves out the frozen core's polarisation at Hf. No quadrupole coupling is given for Hf, as the field gradient there depends too much on the PAW file or on spin–orbit coupling. The calculation is scalar-relativistic, with no spin–orbit coupling, and so has no g shift and no orbital term. It has no vibrations either. Nuclear spins, moments and abundances are from EasySpin's table, after Stone (IAEA INDC(NDS)-0658 and 0650).", "lab_check": "Couplings of a host's own d metal, or of a guest like it, with spin in its d shell are hardly checked, and may be as poor as those of other transition metals. For transition-metal guests' own nuclei, the method missed its check against 28 measured couplings: HSE06's median error in a coupling's size was 39%, with 8 within 30%. DD-PBE0's was 39%, r²SCAN's 51% and PBEsol's 48%. Even the 16 d³ and d⁵ ions of V to Fe, which have little orbital moment, were all too small in size in HSE06, by 30 to 57%. The 5 d⁷ and d⁸ ions of Co, Ni and Cu, whose orbital term is left out, were all too large, by 15 to 216%. For nuclei other than transition-metal guests' own, the method passed its check against 73 measured couplings of 45 centres: HSE06's median error in a coupling's size was 7%, with 65 within 30%. DD-PBE0's was 7%, r²SCAN's 10% and PBEsol's 19%. HSE06's median error in 16 measured quadrupole couplings' sizes was 8%, and 58 of 71 centres had the point group of their source's model. Signs weren't checked, and many of the measured values were read from abstracts or from others' tables. Another 8 measured centres have no finished calculation.", "known_error": "In tests in HSE06 on a few centres, the largest coupling of the atom with the most spin changed by up to 7% in a cell twice as large (5 centres, in SiC, AlN, Si₃N₄ and HfO₂), by up to 3% with a higher cutoff and finer grids (9 centres), and by under 1% when relaxed further (10). In the first two of those tests, weaker couplings changed by up to 11% and 6%. All of those were at the Γ point. For five more centres in smaller cells of InGaZnO₄, In₂O₃ and ZnO, three of them at a mean-value point, the higher cutoff and finer grids changed none by over 4%. In narrower gaps the spin reaches further, and the errors are larger: for Se⁺ in Si, in PBEsol, 512 sites on a mesh changed the nearest Si's coupling by about 20%, and a weaker one by over a factor of two. Each PAW file was tested on a few small radicals or free ions, against all-electron X2C in PySCF in the same functional, with the coupling's operator by our own code. Each isotope below has VASP's error in a for the worst test with s-like spin, and for the worst with pure p or d spin, whose a comes from polarisation alone, where there was such a test. Those errors are percentages of the all-electron HSE06 value, and a positive one lies on the side away from zero. With p or d spin, much of r²SCAN's and PBEsol's difference from HSE06 in a is this error in the core's treatment, so b and the atoms' spins compare the functionals more fairly. The field gradients weren't tested in that way. Quadrupole couplings of B, Zn, Ga, Ge and In may be somewhat off. Searching 47 defects again, with three times the random moves, found a state that was over 0.1 eV lower at 5 of their 154 stable charges (3%), all in oxides.", "definitions": "Couplings are for H = S·A·I, with the state's whole spin S, and include the sign of the isotope's magnetic moment. The isotropic part a is the contact term. The axial part b is half of the dipolar principal value of largest size, so an axial tensor has a + 2b along its axis and a − b across it. At g = 2, 28.0 MHz splits a line by 1 mT. Vzz is the electric field gradient's principal value of largest size, and η is |Vxx − Vyy|/|Vzz|. In the methods other than HSE06, b and Vzz are from the principal values whose axes lie nearest to HSE06's. An atom's spin is the net spin, in electrons, of all the space that is nearer to it than to any other atom, so a vacancy's is shared among its neighbours. The parts by angular momentum are those within its PAW sphere, which misses much of a diffuse orbital and can take in some of a neighbour's. Places are in Å from the defect's middle. They and the axes are in the Cartesian frame of the primitive cell below. A small v is a vacancy.", "notes": ["In the search this charge was never the lowest, at any Fermi level in the gap, so it would be seen only out of equilibrium, as after light or irradiation.", "Spin lies in the d shell of Hf. Except in high-spin d⁵ and octahedral d³, the missing orbital term can change its couplings by up to a factor of three, or even their sign."], "structure_in_HSE06": {"in_words": "One B lies between the sites, with 2 O at 1.48 to 1.50 Å and 3 Hf at 2.36 to 2.74 Å.", "atoms_as_element_x_y_z_spin": ["B 0.00 0.00 0.00 0.41", "O -0.26 -0.87 1.17 0.05", "O -0.54 1.37 0.26 0.07", "Hf -2.14 0.04 0.99 0.22", "Hf 1.30 -0.32 -1.98 -0.01", "O 2.16 1.23 -0.70 0.01", "O -0.31 0.87 -2.47 0.02", "O 0.35 -2.12 -1.55 0.01", "Hf 1.01 -2.51 0.42 0.01", "O 1.62 1.22 1.94 0.01", "Hf 1.06 2.73 0.52 0.02"]}, "spin_on_all_atoms_by_element": {"HSE06": {"B": 0.41, "Hf": 0.28, "O": 0.3}, "DD-PBE0": {"B": 0.41, "Hf": 0.28, "O": 0.3}, "r²SCAN": {"B": 0.42, "Hf": 0.28, "O": 0.3}, "PBEsol": {"B": 0.37, "Hf": 0.31, "O": 0.32}}, "isotopes": {"¹¹B": {"I": "3/2", "γ/2π_MHz/T": 13.663, "Q_barn": 0.04059, "natural_abundance_percent": 80.1, "tests_on_radicals": {"with s-like spin": {"all_electron_a_in_HSE06_MHz": 375, "VASP's_error_percent": {"HSE06": 1, "r²SCAN": 2, "PBEsol": 4}}, "with pure p spin": {"all_electron_a_in_HSE06_MHz": -22.0, "VASP's_error_percent": {"HSE06": 99, "r²SCAN": -81, "PBEsol": 5}}, "VASP's_error_in_b_in_HSE06_percent": 2}}, "¹⁷O": {"I": "5/2", "γ/2π_MHz/T": -5.774, "Q_barn": -0.0256, "natural_abundance_percent": 0.038, "tests_on_radicals": {"with s-like spin": {"all_electron_a_in_HSE06_MHz": -275, "VASP's_error_percent": {"HSE06": 3, "r²SCAN": 15, "PBEsol": 6}}, "with pure p spin": {"all_electron_a_in_HSE06_MHz": -58.8, "VASP's_error_percent": {"HSE06": 5, "r²SCAN": 69, "PBEsol": 19}}, "VASP's_error_in_b_in_HSE06_percent": 2}}, "¹⁷⁷Hf": {"I": "7/2", "γ/2π_MHz/T": 1.728, "Q_barn": 3.37, "natural_abundance_percent": 18.6, "tests_on_radicals": {"with pure d spin": "none", "with s-like spin": {"all_electron_a_in_HSE06_MHz": 511, "VASP's_error_percent": {"HSE06": 10, "r²SCAN": 10, "PBEsol": 12}}, "VASP's_error_in_b_in_HSE06_percent": -7}}}, "about_the_shells": "No symmetry was imposed on the runs. The approximate point group has those of the crystal's operations that keep the nearby atoms within 0.07 Å (0.2 Å in a flexible network, if its bonds match), and the main spins and their couplings within 15%, in HSE06 or on a mesh if one was run. Spins and tensors are averaged over it, since the supercell and its k-point often have less symmetry than the defect. Where they split like nuclei by more than that, the group found is too low. A shell is the nuclei of one element that lie about as far from the defect's middle and whose principal values match within about 5% of the largest, by symmetry or by chance. Its values are their mean, and its place, neighbours and axis are those of one of them. Only the defect's own atoms, those with the most spin and the most strongly coupled are given, and none that lies nearly as close to the defect's image in the next cell. The values are for one frozen structure, whose spin can be gathered on fewer atoms than ESR finds. A real centre that hops or tunnels between like distortions shows their average, and one on another of the host's sites may differ.", "approximate_point_group": "C1", "shells": [{"nucleus": "¹¹B", "count": 1, "role": "the defect's own and the one with the most spin in HSE06", "place_Å": "0.00 0.00 0.00", "neighbours": "2 O at 1.48 to 1.50 Å and 3 Hf at 2.36 to 2.74 Å", "spin_on_each_atom": {"HSE06": 0.415, "DD-PBE0": 0.413, "r²SCAN": 0.417, "PBEsol": 0.371}, "spin_in_its_sphere_in_HSE06": {"s": 0.026, "p": 0.189}, "isotropic_a_MHz": {"HSE06": 92.4, "DD-PBE0": 91.7, "r²SCAN": 135, "PBEsol": 82.2}, "core's_part_of_a_in_HSE06_MHz": -33.0, "axial_b_MHz": {"HSE06": 26.9, "DD-PBE0": 26.9, "r²SCAN": 27.8, "PBEsol": 23.8}, "principal_values_in_HSE06_MHz": [146, 66.4, 64.7], "axis_of_b_in_HSE06": "0.85 0.28 0.44", "quadrupole_coupling_eQVzz/h_MHz": {"HSE06": -2.19, "DD-PBE0": -2.17, "r²SCAN": -2.14, "PBEsol": -2.05}, "η_in_HSE06": 0.21}, {"nucleus": "¹⁷O", "count": 1, "place_Å": "-0.54 1.37 0.26", "from_the_nearest_atom_with_the_most_spin_Å": 1.5, "neighbours": "1 B at 1.50 Å and 3 Hf at 2.11 to 2.35 Å", "spin_on_each_atom": {"HSE06": 0.073, "DD-PBE0": 0.073, "r²SCAN": 0.073, "PBEsol": 0.072}, "spin_in_its_sphere_in_HSE06": {"s": 0.003, "p": 0.036}, "isotropic_a_MHz": {"HSE06": -25.7, "DD-PBE0": -25.3, "r²SCAN": -35.1, "PBEsol": -20.2}, "core's_part_of_a_in_HSE06_MHz": 6.52, "axial_b_MHz": {"HSE06": -10.2, "DD-PBE0": -10.2, "r²SCAN": -10.2, "PBEsol": -9.57}, "principal_values_in_HSE06_MHz": [-46.0, -15.9, -15.1], "axis_of_b_in_HSE06": "0.45 0.67 0.59", "quadrupole_coupling_eQVzz/h_MHz": {"HSE06": -3.58, "DD-PBE0": -3.57, "r²SCAN": -3.55, "PBEsol": -3.38}, "η_in_HSE06": 0.92}, {"nucleus": "¹⁷⁷Hf", "count": 1, "place_Å": "-2.14 0.04 0.99", "from_the_nearest_atom_with_the_most_spin_Å": 2.36, "neighbours": "7 O at 2.10 to 2.21 Å and 1 B at 2.36 Å", "spin_on_each_atom": {"HSE06": 0.22, "DD-PBE0": 0.217, "r²SCAN": 0.21, "PBEsol": 0.201}, "spin_in_its_sphere_in_HSE06": {"s": 0.001, "p": 0.004, "d": 0.205}, "isotropic_a_MHz": {"HSE06": -20.6, "DD-PBE0": -18.9, "r²SCAN": -24.9}, "axial_b_MHz": {"HSE06": 9.03, "DD-PBE0": 9.11, "r²SCAN": 8.13, "PBEsol": 8.48}, "principal_values_in_HSE06_MHz": [-34.3, -24.9, -2.52], "axis_of_b_in_HSE06": "-0.51 0.15 0.85"}, {"nucleus": "¹⁷⁷Hf", "count": 1, "place_Å": "1.06 2.73 0.52", "from_the_nearest_atom_with_the_most_spin_Å": 2.97, "neighbours": "7 O at 2.04 to 2.23 Å", "spin_on_each_atom": {"HSE06": 0.017, "DD-PBE0": 0.017, "r²SCAN": 0.019, "PBEsol": 0.021}, "spin_in_its_sphere_in_HSE06": {"s": 0.001, "p": 0.001, "d": 0.016}, "isotropic_a_MHz": {"HSE06": 25.5, "DD-PBE0": 25.9, "r²SCAN": 24.6, "PBEsol": 28.2}, "axial_b_MHz": {"HSE06": 1.31, "DD-PBE0": 1.34, "r²SCAN": 1.19, "PBEsol": 1.47}, "principal_values_in_HSE06_MHz": [28.2, 24.3, 24.2], "axis_of_b_in_HSE06": "0.87 0.48 -0.12"}, {"nucleus": "¹⁷⁷Hf", "count": 1, "place_Å": "1.30 -0.32 -1.98", "from_the_nearest_atom_with_the_most_spin_Å": 2.39, "neighbours": "7 O at 2.06 to 2.36 Å and 1 B at 2.39 Å", "spin_on_each_atom": {"HSE06": -0.014, "DD-PBE0": -0.014, "r²SCAN": -0.018, "PBEsol": -0.007}, "spin_in_its_sphere_in_HSE06": {"s": -0.001, "p": -0.001, "d": -0.015}, "isotropic_a_MHz": {"HSE06": -24.6, "DD-PBE0": -24.2, "r²SCAN": -30.9, "PBEsol": -17.2}, "axial_b_MHz": {"HSE06": -0.86, "DD-PBE0": -0.86, "r²SCAN": -0.92, "PBEsol": -0.6}, "principal_values_in_HSE06_MHz": [-26.3, -24.1, -23.5], "axis_of_b_in_HSE06": "-0.47 0.20 0.86"}, {"nucleus": "¹⁷O", "count": 1, "place_Å": "-0.26 -0.87 1.17", "from_the_nearest_atom_with_the_most_spin_Å": 1.48, "neighbours": "1 B at 1.48 Å and 3 Hf at 2.10 to 2.21 Å", "spin_on_each_atom": {"HSE06": 0.052, "DD-PBE0": 0.052, "r²SCAN": 0.051, "PBEsol": 0.051}, "spin_in_its_sphere_in_HSE06": {"s": 0.001, "p": 0.017}, "isotropic_a_MHz": {"HSE06": -10.8, "DD-PBE0": -10.7, "r²SCAN": -19.7, "PBEsol": -8.1}, "core's_part_of_a_in_HSE06_MHz": 3.29, "axial_b_MHz": {"HSE06": -6.61, "DD-PBE0": -6.6, "r²SCAN": -6.36, "PBEsol": -5.96}, "principal_values_in_HSE06_MHz": [-24.0, -5.07, -3.31], "axis_of_b_in_HSE06": "0.65 0.04 0.76", "quadrupole_coupling_eQVzz/h_MHz": {"HSE06": -3.02, "DD-PBE0": -3.03, "r²SCAN": -3.02, "PBEsol": -2.89}, "η_in_HSE06": 0.21}, {"nucleus": "¹⁷⁷Hf", "count": 1, "place_Å": "0.52 -0.30 3.16", "from_the_nearest_atom_with_the_most_spin_Å": 3.22, "neighbours": "7 O at 2.04 to 2.24 Å", "spin_on_each_atom": {"HSE06": 0.011, "DD-PBE0": 0.011, "r²SCAN": 0.012, "PBEsol": 0.013}, "spin_in_its_sphere_in_HSE06": {"s": 0.001, "p": 0.001, "d": 0.01}, "isotropic_a_MHz": {"HSE06": 20.7, "DD-PBE0": 20.9, "r²SCAN": 21.0, "PBEsol": 24.0}, "axial_b_MHz": {"HSE06": 1.05, "DD-PBE0": 1.06, "r²SCAN": 0.97, "PBEsol": 1.09}, "principal_values_in_HSE06_MHz": [22.8, 19.9, 19.3], "axis_of_b_in_HSE06": "0.45 0.30 0.84"}, {"nucleus": "¹⁷O", "count": 1, "place_Å": "-0.31 0.87 -2.47", "from_the_nearest_atom_with_the_most_spin_Å": 2.63, "neighbours": "3 Hf at 2.01 to 2.11 Å", "spin_on_each_atom": {"HSE06": 0.025, "DD-PBE0": 0.025, "r²SCAN": 0.025, "PBEsol": 0.026}, "spin_in_its_sphere_in_HSE06": {"s": 0.002, "p": 0.014}, "isotropic_a_MHz": {"HSE06": -13.5, "DD-PBE0": -13.4, "r²SCAN": -14.5}, "core's_part_of_a_in_HSE06_MHz": 2.3, "axial_b_MHz": {"HSE06": -3.14, "DD-PBE0": -3.16, "r²SCAN": -3.37, "PBEsol": -3.08}, "principal_values_in_HSE06_MHz": [-19.8, -10.4, -10.2], "axis_of_b_in_HSE06": "-0.35 -0.60 0.72", "quadrupole_coupling_eQVzz/h_MHz": {"HSE06": 0.84, "DD-PBE0": 0.81, "r²SCAN": 0.7, "PBEsol": 0.69}, "η_in_HSE06": 0.73}], "agreement_between_methods": {"about": "Each is against HSE06. The overlap is 1 − Σ|s − s′|/Σ(|s| + |s′|) over all atoms, and is 1 where their spins are the same. The counts and the mean are over the shells above that have a principal value of 5 MHz or more in HSE06, and the mean is of the changes' sizes, in the principal value whose axis lies nearest to that of HSE06's largest. DD-PBE0 has nearly HSE06's share of exact exchange in this host, so their agreement is little test.", "DD-PBE0": {"overlap_of_the_atoms'_spins": 1.0, "shells_with_the_same_sign_of_a": "8 of 8", "same_strongest_shell": true, "mean_change_in_the_largest_principal_value_percent": 1}, "r²SCAN": {"overlap_of_the_atoms'_spins": 0.98, "shells_with_the_same_sign_of_a": "8 of 8", "same_strongest_shell": true, "mean_change_in_the_largest_principal_value_percent": 16}, "PBEsol": {"overlap_of_the_atoms'_spins": 0.93, "shells_with_the_same_sign_of_a": "8 of 8", "same_strongest_shell": true, "mean_change_in_the_largest_principal_value_percent": 16}}, "host_crystal": {"space_group": "P2_1/c", "primitive_cell_Å": ["5.1136 0.0000 -0.0068", "0.0000 5.1816 0.0000", "-0.8647 0.0000 5.2237"], "supercell_matrix": [[-1, 2, -1], [1, 2, 1], [2, -1, -1]], "nearest_image_Å": 12.4}, "run_times": ["a rough start in PBEsol or PBEsol+U, an HSE06 relaxation, and the couplings in HSE06 and then in the three other methods, in VASP (145 atoms): 8,962 s on 16 vCPUs (AMD EPYC)."]}